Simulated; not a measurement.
{"formula": "Ru2BrCl5", "space_group": "Pmmn", "property": "magnetocrystalline anisotropy and orbital moments", "method": {"name": "r²SCAN with spin–orbit coupling, by second variation with a local stand-in for r²SCAN's exchange–correlation kernel in the spins' response", "program": "dft", "known_error": "On 20 ferromagnetic metals in our tests, given their measured structures and orders, it had the measured easy direction for 15 and the anisotropy constant within a factor of two for 10, but another order can reverse its sign."}, "notes": ["These values belong to the calculated collinear order, which may well not be the real one, and another order would have others.", "The finest k-mesh has 864 points, with 200 empty bands and a smearing of 0.1 eV.", "An element's sites are numbered as they come in the structure.", "The remaining notes are on the crystal's structure and ground state.", "Without a U, r²SCAN+rVV10 can turn an insulating oxide or halide with moments into a metal.", "r²SCAN+rVV10 can give a metal moments that are too large, or that the real one lacks, and can choose the wrong order."], "caution": "The crystal's structure or ground state is in some doubt; see the notes after the results.", "values": {"anisotropy_constant_MJ_per_m3": null}, "structure": {"origin_choice": 2, "cell": {"a": 5.642, "b": 10.529, "c": 6.182}, "sites": [["Ru", "4f", 0.5, 0.25, 0.2486], ["Br", "2a", 0.25, 0.25, 0.9193], ["Cl", "2b", 0.25, 0.75, 0.4436], ["Cl", "4e", 0.25, 0.094, 0.3991], ["Cl", "4e", 0.25, 0.5942, 0.9012]], "relaxed_in": "r²SCAN+rVV10", "starting_structure": "a calculated one, made by putting other elements into a structure from the Materials Project or the Crystallography Open Database and relaxing it with the learned potential PET-OMat"}, "ground_state": {"method": "r²SCAN+rVV10", "program": "dft", "energy_above_hull_meV_per_atom": 9, "magnetic_order": "ferromagnetic", "kind_of_order_is_decided_in_this_method": false}, "notes_on_the_results": {"notes": ["None of the figures below is given as a value, since it is an oxide or a halide that comes out as a metal, which is often false and then spoils the anisotropy.", "Spin–orbit coupling is added to the collinear state by second variation. In r²SCAN the spin moments within atomic spheres are Ru 0.18 μB.", "The easiest direction comes out as a. Spins along c cost 0.57 meV per magnetic atom more, and along b, the hardest, 0.57. The barrier between the first two is K = 0.99 MJ/m³, to within about 0.21 from the k-points and their smearing.", "Orbital moments within atomic spheres, in second variation, with the spins along a and then along c, and positive where parallel to the atom's spin: Ru 0.081 and 0.004; Br 0.006 and 0.004; Cl1 0.003 and 0.000; Cl2 0.004 and 0.001; Cl3 0.004 and 0.001 μB.", "The remaining notes are on the crystal's structure and ground state.", "The magnetic order is undecided, since the lowest states are too close to rank with confidence."]}, "run_times": {"this_property": ["r²SCAN single point with force-theorem magnetic anisotropy, 2 runs (16 atoms, 108 k-points, spin-polarised): 86 s and 5.6 min (864-point k-mesh for the non-self-consistent bands) on 16 vCPUs (Intel Xeon).", "pymatgen, Ewald sums of magnetic dipoles: 1 s on 4 vCPUs (AMD EPYC).", "Together these used 1.9 vCPU-hours."]}}